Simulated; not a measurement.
{"property": "XPS core-level shifts at a defect", "host": "silicon", "formula": "Si", "space_group": "Fd-3m", "defect": "an interstitial Cl", "symbol": "Cl_i(+1)", "charge": 1, "series": ["Core-level shifts of the host's atoms around an interstitial guest in silicon"], "method": "Every value is calculated by DFT, and not measured, in the plane-wave PAW program VASP 6.6.1. The cell has 216 sites, on a lattice from r²SCAN in our DFT code, with one mean-value k-point, a cutoff of 320 eV and the PAW files Cl_GW and Si_GW. The start is the lowest state of this charge in an earlier search of many sites, shapes and spins, in r²SCAN and HSE06. Its relaxation is in the meta-GGA r²SCAN, as a closed shell. That state's bonds, charges and core levels are used to choose at most three atoms, within 5.5 Å of the defect. On that structure, r²SCAN, the screened hybrid HSE06 and the GGA PBEsol give each one's binding energy as the difference of two total energies (ΔSCF), without and with a whole core hole. Its electron leaves the cell, the valence electrons relax, and the atoms and the other core electrons are held. The hole has no spin, and there is no spin–orbit coupling. Such an energy holds a constant of the PAW file, so only its shift is given, from a reference in the same supercell. Our own code aligns each cell with the perfect one by its far atoms' core levels, and takes out the potential of a charged defect's images, as Kumagai and Oba's point charges (Phys. Rev. B 89, 195205) in the crystal's calculated static permittivity. The warm-ups start from neutral atoms' density, which in a charged cell draws a harmless warning from VASP's mixer (BRMIX).", "definitions": "A positive shift is to a higher binding energy. It's that between two peaks of one sample, with one Fermi level, in the limit of few defects. A defect that moves the Fermi level also moves all the peaks together, which isn't counted. A charged defect's own potential is counted, with no screening by free carriers or by a nearby defect of the other sign. The initial-state part is from the Kohn–Sham core level in the ground state, and the screening part is the rest, which is negative where the electrons screen the hole better than at the reference. The final state is the one that an SCF with a closed shell reached, and there are no satellites, widths or intensities. Few atoms lie beside a dilute defect, so a shift doesn't show that its peak could be seen. A small v is a vacancy.", "lab_check": "This method missed its lab check, whose mark was a mean miss of 25%. On 36 shifts of a host's atom with one or two known bonds changed, r²SCAN's mean miss was 0.63 eV, or 56% of the measured shifts' mean size (59% in HSE06 and 52% in PBEsol). Of the 34 that were measured at 0.3 eV or more, it gave 33 the right sign and 1 almost no shift, but it gave the smaller shift of Si–H in silicon the wrong sign. All are lines of O, C, Si, Ge or As, so no metal's line was checked, and none was measured at a lone defect in a bulk crystal. They are of the same bond at a surface, at an interface or in a film, where its strain, screening and charge differ. Our shift was too large in 13 of the 14 where our defect was charged (mostly O–H), and too small in 15 of the 22 where it was neutral. On 6 shifts between two forms of a guest, mostly in heavily doped or implanted samples, r²SCAN's mean miss was 2.55 eV (89%), with every sign right. Most of that miss is from two shifts in SiO₂ between forms of opposite charge, which it made about 2.5 times too large.", "known_error": "In our tests in r²SCAN, a cell about twice as large moved 35 shifts at 16 charged defects by a mean 0.02 eV (1.5% of their mean size) and at most 0.08, and 12 shifts at 6 neutral ones by a mean 0.04 eV (6%) and at most 0.15, at a deep defect in silicon. A cutoff of 600 eV with harder PAW files for the light elements moved 20 shifts by a mean 0.01 eV (0.7%). Like atoms' core levels in the perfect cells differ by up to 0.04 eV, and mostly by under 0.01, so a shift of under 0.1 eV means little. Searching 61 defects again, with three times the random moves, found a lower state at 7 of their 183 stable charges (4%).", "notes": ["Cl's own line isn't given, as this defect is the reference for Cl's other forms in this crystal.", "With one k-point, atoms that should be alike beside a deep defect in silicon can differ in their places and shifts, and the most shifted of them is the one given. ", "In our tests on a few gas molecules, the frozen core of this PAW file for Si made Si 2p shifts about 10% larger than all-electron ΔSCF's in PySCF with bonds to F or Cl, and about 20% with bonds to O."], "lines": [{"line": "Si 2p", "atom": "Si2", "which": "the Si whose bonds the defect changes most, or one of several such, which is on or near a site of its own, 2.1 Å from the nearest part of the defect", "neighbours_in_r²SCAN": "1 Cl at 2.14 Å and 3 Si at 2.31 to 2.37 Å", "against": "the line of Si in the perfect crystal", "shift_eV": {"r²SCAN": 1.04, "HSE06": 1.11, "PBEsol": 0.93}, "agreement_between_methods": "The three methods agree on the sign. They span 0.18 eV, or 18% of their mean size.", "parts_in_r²SCAN_eV": {"initial_state": 1.04, "screening": 0.0}, "alignment_and_images_included_in_r²SCAN_eV": 0.26, "reference_sites_in_r²SCAN": [{"neighbours": "4 Si at 2.36 Å"}]}], "structure_in_r²SCAN": {"shape": "One Cl lies between the sites, with 2 Si at 2.14 Å. Of the host's other atoms, these have drawn apart: Si–Si from 2.36 to 3.95 Å.", "largest_force_eV_per_Å": 0.01, "triplet_above_the_closed_shell_at_this_structure_and_k_point_eV": 1.01, "nearest_and_most_shifted_atoms": {"columns": "atom, x, y and z (Å from the defect's middle), and initial-state shift (eV; Si 2p) from its own site in the perfect crystal, or for one of the defect's own atoms from its reference", "rows": ["Cl1 0.000 0.000 0.000 –", "Si2 -0.561 1.134 1.727 +1.04", "Si3 1.710 -1.172 -0.539 +1.03", "Si4 -1.703 2.252 -0.027 +0.36", "Si5 -0.046 -2.286 -1.678 +0.36", "Si6 -1.452 -0.716 -2.815 +0.38", "Si7 2.761 0.628 -1.592 +0.29", "Si8 -2.838 0.679 -1.431 +0.38", "Si9 -1.609 -0.669 2.774 +0.30", "Si10 1.227 1.983 -2.794 +0.39", "Si11 -0.138 3.376 -1.417 +0.37", "Si12 1.276 2.122 2.708 +0.37", "Si13 -2.816 -2.022 1.245 +0.39", "Si14 2.689 -2.160 1.299 +0.37", "Si15 -1.436 -3.413 -0.116 +0.37", "Si16 -0.116 0.646 -4.190 +0.24"]}, "primitive_cell_Å": ["0.0000 2.7221 -2.7221", "-2.7221 -2.7221 0.0000", "0.0000 2.7221 2.7221"], "supercell_matrix": [[-3, -6, -3], [-3, 0, 3], [-3, 0, -3]], "nearest_image_Å": 16.3}, "run_times": ["r²SCAN relaxation in VASP, with core levels and a triplet's single point (217 atoms): 933 s on 16 vCPUs (Intel Xeon).", "r²SCAN relaxation of the perfect cell in VASP, with core levels and Bader charges (216 atoms): 466 s on 16 vCPUs (AMD EPYC).", "r²SCAN single point in VASP, and its Bader charges in critic2 (216 atoms): 447 s on 16 vCPUs (Intel Xeon).", "r²SCAN single points without a core hole and with each, in VASP, from a semilocal warm-up, 2 runs (216 to 217 atoms): 488 to 780 s each on 16 vCPUs (AMD EPYC, Intel Xeon).", "HSE06 single point without a core hole, in VASP, from a semilocal warm-up, 2 runs (216 to 217 atoms): 1,063 to 1,251 s each on 16 vCPUs (AMD EPYC).", "HSE06 single point with a core hole, in VASP, from a semilocal warm-up, 2 runs (216 to 217 atoms): 870 to 930 s each on 16 vCPUs (AMD EPYC).", "PBEsol single points without a core hole and with each, in VASP, from a semilocal warm-up, 2 runs (216 to 217 atoms): 297 to 317 s each on 16 vCPUs (AMD EPYC).", "PBEsol single point without a core hole, in VASP, from a semilocal warm-up (216 atoms): 156 s on 16 vCPUs (AMD EPYC)."]}